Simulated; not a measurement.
{"formula": "Mg30NiMnO32", "space_group": "P4/mmm", "property": "orbital make-up of the electronic states", "method": {"name": "r²SCAN+U (U = 2.4 eV on Ni and 1.7 eV on Mn), with Löwdin's projections of the states", "program": "our DFT code", "known_error": "In our tests on eleven compounds of Cr to Ni, VASP's U, which acts on other orbitals than our DFT code's, gave the d states 1 to 9 points more of the valence edge, in one made the lowest empty state another band's, and moved the d states' centre up by up to 0.4 eV and the anion's p down by up to 0.6 in the five where those were compared, while another choice of orbitals often changes a share by 10 to 60% of itself."}, "notes": ["Our DFT code projects the states on free atoms' orbitals, made orthogonal by Löwdin's method, and our own script averages over energy, so counts and shares are approximate.", "A shell's centre is the mean energy of the middle 80% of its filled states, over all its element's atoms, and its marks are the means around their 10% and 90% points. Its count includes its share of the bonds, so a formally empty shell has one too.", "What a shell has below the lowest energy that is counted, as in the 2s bands of N, O and F, is left out, so its count can be short.", "Energies are from the valence-band top, and states are counted down to −12 eV. A shell may have gaps between its marks, so its centre is a mean and needn't be a level. Weight in a distant band can pull a mark far out, and the centre too.", "The U lowers the filled states of the shell that it acts on and raises the empty ones, so these figures depend on its size.", "The shares of the highest filled and the lowest empty state are means over any states that are degenerate with them. Those within 0.3 eV can differ, since a flatter band nearby can outweigh that state.", "The rest of the states lies in shells that aren't named, such as most elements' outer s, or in no orbital, as between the atoms. Most metals' empty p shells aren't projected on, so their neighbours' counts and shares take in part of that weight.", "The remaining notes are on the crystal's structure and ground state.", "In our tests on oxides, the gap in r²SCAN with a U missed measured ones by 0.5 eV on average, and was about as often too wide as too narrow.", "r²SCAN+U can choose the wrong magnetic order, or give one to a crystal that really has none."], "caution": "The crystal's structure or ground state is in some doubt; see the notes after the results.", "structure": {"cell": {"a": 8.425, "c": 8.425}, "sites": [["Mg", "1a", 0, 0, 0], ["Mg", "1c", 0.5, 0.5, 0], ["Mg", "2e", 0, 0.5, 0.5], ["Mg", "2f", 0, 0.5, 0], ["Mg", "4j", 0.2498, 0.2498, 0], ["Mg", "4k", 0.2485, 0.2485, 0.5], ["Mg", "8s", 0.2494, 0, 0.2505], ["Mg", "8t", 0.2489, 0.5, 0.2491], ["Ni", "1b", 0, 0, 0.5], ["Mn", "1d", 0.5, 0.5, 0.5], ["O", "2g", 0, 0, 0.2486], ["O", "2h", 0.5, 0.5, 0.2434], ["O", "4i", 0, 0.5, 0.2493], ["O", "4l", 0.2496, 0, 0], ["O", "4m", 0.2503, 0, 0.5], ["O", "4n", 0.2491, 0.5, 0], ["O", "4o", 0.2433, 0.5, 0.5], ["O", "8r", 0.25, 0.25, 0.2504]], "relaxed_in": "r²SCAN+U (U = 2.4 eV on Ni and 1.7 eV on Mn)", "starting_structure": "a calculated one from the Materials Project"}, "values": {"filled_shells": {"Ni 3d": {"electrons_per_atom": 8.2, "centre_eV": -3.88, "lower_mark_eV": -6.3, "upper_mark_eV": -2.0}, "Mn 3d": {"electrons_per_atom": 5.2, "centre_eV": -2.47, "lower_mark_eV": -5.4, "upper_mark_eV": 0.0}, "O 2p": {"electrons_per_atom": 5.5, "centre_eV": -3.7, "lower_mark_eV": -5.7, "upper_mark_eV": -2.3}}, "shares_within_0.3_eV_of_the_valence_band_top_percent": {"Mn 3d": 54, "O 2p": 42, "the rest": 4}, "shares_within_0.3_eV_of_the_conduction_band_bottom_percent": {"Ni 3d": 83, "O 2p": 13, "the rest": 4}, "shares_of_the_highest_filled_state_percent": {"Mn 3d": 53, "O 2p": 44, "the rest": 3}, "shares_of_the_lowest_empty_state_percent": {"Ni 3d": 83, "O 2p": 12, "the rest": 5}, "other_spins_edge_below_the_valence_band_top_eV": 1.45, "other_spins_edge_above_the_conduction_band_bottom_eV": 0.77, "top_and_bottom_have_opposite_spins": false}, "ground_state": {"method": "r²SCAN+U", "program": "our DFT code", "energy_above_hull_meV_per_atom": 5, "magnetic_order": "ferrimagnetic", "kind_of_order_is_decided_in_this_method": false}, "notes_on_the_results": {"notes": ["The remaining notes are on the crystal's structure and ground state.", "The lowest calculated mixture of competing phases rests on the fitted energy of Ni, with which that metal's compounds are usually off by 0.1 eV for each of its atoms, and seldom by over 0.3. Alloys and other metal-rich compounds of Ni are left out in r²SCAN+U, and one of them might lower the mixture.", "The magnetic order is undecided, since the lowest states are too close to rank with confidence."]}, "run_times": {"this_property": ["Our DFT code, r²SCAN+U single point with density of states (64 atoms, 3×3×3 k-mesh, 7×7×7 k-mesh for the density of states, spin-polarised): 5.1 min on 16 vCPUs (Intel Xeon)."]}}